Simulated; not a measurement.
{"formula": "Tl3Mn2CrSe6", "space_group": "C2/m", "property": "plasma frequency and Fermi velocity", "method": {"name": "r²SCAN", "program": "The DFT code and BoltzTraP2 26.3.1", "known_error": "In our tests on 28 metals, its plasma frequencies missed the measured ones by 13% in the median and were mostly too high, most of all in the magnets Fe and FeSn, at 1.7 and 2.6 times the measured."}, "notes": ["BoltzTraP2 interpolated the bands from 1581 irreducible k-points. The sums over the Fermi surface are at 300 K, without spin–orbit coupling. The plasma frequency is Drude's, unscreened. All electrons are taken to have one mean free path λ, which isn't calculated. Correlations that make electrons heavier are left out.", "These are the figures of the magnetic order that is given, and can change much with that order.", "The remaining notes are on the crystal's structure and ground state.", "Without a U, r²SCAN can turn an insulating sulfide or selenide with moments into a metal, as r²SCAN did GaV₄S₈ in our tests, though most such metals had no gap in HSE06 either.", "r²SCAN can give a metal moments that are too large, or that the real one lacks, and can choose the wrong order."], "structure": {"cell": {"a": 6.655, "b": 11.556, "c": 7.733, "beta": 106.53}, "sites": [["Tl", "2a", 0, 0, 0], ["Tl", "4g", 0, 0.3335, 0], ["Mn", "4h", 0, 0.1664, 0.5], ["Cr", "2d", 0, 0.5, 0.5], ["Se", "4i", 0.2354, 0, 0.687], ["Se", "8j", 0.226, 0.3362, 0.6843]], "relaxed_in": "r²SCAN", "starting_structure": "a calculated one from the Alexandria database"}, "values": {"plasma_frequency_eV": 2.29, "rms_fermi_velocity_1e5_m_per_s": 3.53, "resistivity_times_mean_free_path_1e-16_ohm_m2": 36.7, "lowest_plasma_frequency_eV": 1.81, "highest_plasma_frequency_eV": 2.85, "resistivity_times_mean_free_path_along_best_axis_1e-16_ohm_m2": 25.3, "resistivity_times_mean_free_path_along_worst_axis_1e-16_ohm_m2": 53.6, "spin_polarisation_of_current_percent": 64}, "ground_state": {"method": "r²SCAN", "program": "dft", "energy_above_hull_meV_per_atom": 12, "magnetic_order": "ferromagnetic"}, "notes_on_the_results": {"notes": ["The plasma frequency is 2.85 eV at 9° from c, 2.08 at 9° from the normal to the bc plane and 1.81 along b, with a root mean square of 2.29.", "The resistivity times λ is 25.3 × 10⁻¹⁶ Ω m² at 15° from c, 42.3 at 15° from the normal to the bc plane and 53.6 along b, with a harmonic mean of 36.7.", "The mean plasma frequency is 2.07 eV for the majority spin and 0.98 eV for the minority spin, which add in squares. In these sums the two spins have 0.36 and 0.02 states per eV and atom, with root-mean-square velocities of 3.29 and 6.34 × 10⁵ m/s. With one relaxation time, the current's spin polarisation is 64%, in favour of the majority spin."]}, "run_times": {"this_property": ["r²SCAN single point with band energies, 9 runs (12 atoms, 360 k-points, spin-polarised): from 30 s (bands at 227 k-points) to 1.9 min (bands at 527 k-points) on 16 vCPUs, summing to 10 min.", "BoltzTraP2, band interpolation and Boltzmann transport, 4 runs (12 atoms, 6 bands): from 3 s (77 irreducible k-points) to 12 s (1,581 irreducible k-points) on 4 vCPUs (Intel Xeon), summing to 22 s.", "Together these used 2.8 vCPU-hours."]}}